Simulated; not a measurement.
{"formula": "CuZnP4O12", "space_group": "C2/c", "property": "electric field gradients and quadrupole couplings", "method": {"name": "r²SCAN+U (U = 3 eV on Cu)", "program": "dft", "known_error": "In our tests on 74 crystals, none a known magnet or with a U, 83 quadrupole couplings lay typically 10% from the measured ones, but small ones can be far off, and in four salts with nearly degenerate d orbitals Fe's Mössbauer splittings were mostly 1.6 to 3 times too large."}, "notes": ["The gradients are for atoms at rest. Vzz is the tensor's principal value of largest size. A coupling is the size of eQVzz/h, for the isotope's tabulated quadrupole moment Q (Stone, IAEA, INDC(NDS)-0833, 2021). A site's number counts its element's sites in the structure's order.", "The gradients are those of the magnetic state, whose order, uneven filling of the orbitals or slight distortion can give a site a gradient or an asymmetry that the structure's symmetry forbids. Where it makes a site's atoms differ, the largest is given. An NQR line leaves out the hyperfine field of that order, which would split it.", "The remaining notes are on the crystal's structure and ground state.", "In our tests on ten oxides and oxychlorides of divalent Cu, the gap in r²SCAN with a U missed measured ones by 0.4 eV on average, and was from 1.0 too narrow to 0.4 too wide.", "r²SCAN+U can choose the wrong magnetic order, or give one to a crystal that really has none."], "caution": "The crystal's structure or ground state is in some doubt; see the notes after the results.", "structure": {"cell": {"a": 12.178, "b": 8.193, "c": 9.668, "beta": 118.99}, "sites": [["Cu", "4c", 0.25, 0.25, 0], ["Zn", "4e", 0, 0.5557, 0.25], ["P", "8f", 0.0091, 0.2372, 0.4742], ["P", "8f", 0.1956, 0.0014, 0.6949], ["O", "8f", 0.0398, 0.3825, 0.4107], ["O", "8f", 0.0386, 0.2549, 0.9096], ["O", "8f", 0.088, 0.1253, 0.1701], ["O", "8f", 0.1313, 0.1234, 0.549], ["O", "8f", 0.205, 0.4136, 0.8278], ["O", "8f", 0.2384, 0.0817, 0.8488]], "relaxed_in": "r²SCAN+U (U = 3 eV on Cu)", "starting_structure": "a calculated one from the Materials Project"}, "values": {"sites": {"Cu": {"Vzz_1e21_V_per_m2": -25.0, "asymmetry": 0.07, "Vzz_axis": "at 88° to its shortest bond (to O)", "isotope": "63Cu", "quadrupole_coupling_size_MHz": 133, "highest_NQR_line_MHz": 66.4}, "Zn": {"Vzz_1e21_V_per_m2": 6.96, "asymmetry": 0.18, "isotope": "67Zn", "quadrupole_coupling_size_MHz": 20.5, "highest_NQR_line_MHz": 6.12}, "P1": {"Vzz_1e21_V_per_m2": -7.39, "asymmetry": 0.56}, "P2": {"Vzz_1e21_V_per_m2": -6.32, "asymmetry": 0.69}, "O1": {"Vzz_1e21_V_per_m2": 10.0, "asymmetry": 0.16, "isotope": "17O", "quadrupole_coupling_size_MHz": 6.21, "highest_NQR_line_MHz": 1.85}, "O2": {"Vzz_1e21_V_per_m2": 8.56, "asymmetry": 0.46, "isotope": "17O", "quadrupole_coupling_size_MHz": 5.3, "highest_NQR_line_MHz": 1.53}, "O3": {"Vzz_1e21_V_per_m2": 13.9, "asymmetry": 0.31, "isotope": "17O", "quadrupole_coupling_size_MHz": 8.59, "highest_NQR_line_MHz": 2.53}, "O4": {"Vzz_1e21_V_per_m2": 13.8, "asymmetry": 0.27, "isotope": "17O", "quadrupole_coupling_size_MHz": 8.56, "highest_NQR_line_MHz": 2.53}, "O5": {"Vzz_1e21_V_per_m2": 9.28, "asymmetry": 0.78, "isotope": "17O", "quadrupole_coupling_size_MHz": 5.74, "highest_NQR_line_MHz": 1.57}, "O6": {"Vzz_1e21_V_per_m2": 10.7, "asymmetry": 0.02, "isotope": "17O", "quadrupole_coupling_size_MHz": 6.61, "highest_NQR_line_MHz": 1.98}}}, "ground_state": {"method": "r²SCAN+U", "program": "dft", "energy_above_hull_meV_per_atom": 7, "magnetic_order": "antiferromagnetic"}, "notes_on_the_results": {"notes": ["Among the atoms of Cu, Vzz lies along 2 different directions.", "By Löwdin's projections, Cu's d orbitals hold 9.17 electrons, and dxy + dx²−y² − (dxz + dyz)/2 − dz² is −0.77, with z along the axis of Vzz. These counts move charge from anions to cations, so they compare only between sites with like neighbours, and to about 0.03 electron. A positive imbalance makes Vzz more positive, but uneven p orbitals, which aren't counted, often outweigh it.", "The remaining notes are on the crystal's structure and ground state.", "The electrons with a U may settle in several states, and this is the lowest that a search found in this cell."]}, "run_times": {"this_property": ["r²SCAN+U single point with electric field gradients (36 atoms, 100 k-points, spin-polarised): 68 s on 16 vCPUs (AMD EPYC).", "r²SCAN+U single point (36 atoms, 100 k-points, spin-polarised): 87 s on 16 vCPUs (AMD EPYC).", "Together these used 41 vCPU-minutes."]}}